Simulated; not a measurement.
{"series": "Ions by the loss of OAc from Si(OAc)X3, in the gas", "what_changes": "the ligand X", "about": "These values are gathered from the members' own records, and the series may have further members that aren't given here. A pair of members is compared in the methods that have both. The methods disagree on it if two put it in opposite orders, each by more than any stated margin, and it's otherwise too close to tell if one is within that margin. Signs are counted likewise. A percentage is null where the mean size is within the margin. Agreement between methods doesn't show that they're right.", "quantities": [{"quantity": "the threshold at 0 K of dissociative attachment, with the electron on what is lost, in eV", "methods_and_checks": ["A threshold is the least energy that an electron has to bring for the parts at rest, with no barrier or resonance calculated, and a negative one means that the step gives out energy. Single points in PySCF, in a triple-zeta basis with diffuse functions (quadruple zeta for CCSD(T)), on ωB97X-D3(BJ) structures, with a shared spin–orbit shift and, unless the value is vertical, zero-point energy. A member may never have been made. Each ion has the lowest form that any start reached. Other isomers weren't searched for, and may lie lower. Thresholds of attachment aren't checked against measurements."], "members": [{"member": "e⁻ + SiH3(OAc) → SiH3 + OAc⁻ (X = H)", "ωB97M-V": 1.72, "PBE0-D3(BJ)": 1.54, "r²SCAN-D4": 1.49, "B2GP-PLYP-D3(BJ)": 1.67, "CCSD(T)": 1.67}, {"member": "e⁻ + SiMe3(OAc) → SiMe3 + OAc⁻ (X = Me)", "ωB97M-V": 2.18, "PBE0-D3(BJ)": 1.95, "r²SCAN-D4": 1.93, "B2GP-PLYP-D3(BJ)": 2.08, "CCSD(T)": 2.11}, {"member": "e⁻ + SiF3(OAc) → SiF3 + OAc⁻ (X = F)", "ωB97M-V": 2.26, "PBE0-D3(BJ)": 2.05, "r²SCAN-D4": 2.04, "B2GP-PLYP-D3(BJ)": 2.17, "CCSD(T)": 2.24}, {"member": "e⁻ + SiCl3(OAc) → SiCl3 + OAc⁻ (X = Cl)", "ωB97M-V": 1.86, "PBE0-D3(BJ)": 1.63, "r²SCAN-D4": 1.6, "B2GP-PLYP-D3(BJ)": 1.78, "CCSD(T)": 1.85}, {"member": "e⁻ + Si(OMe)3(OAc) → Si(OMe)3 + OAc⁻ (X = OMe, methoxo)", "ωB97M-V": 2.32, "PBE0-D3(BJ)": 2.08, "r²SCAN-D4": 2.04, "B2GP-PLYP-D3(BJ)": 2.22}], "agreement": {"margin": 0.05, "all methods": {"on_each_member's_sign": {"agree": 5, "disagree": 0}, "on_each_pair's_order": {"agree": 9, "disagree": 0, "too_close_to_tell": 1}}, "PBE0-D3(BJ) against ωB97M-V": {"on_each_member's_sign": {"agree": 5, "disagree": 0}, "on_each_pair's_order": {"agree": 9, "disagree": 0, "too_close_to_tell": 1}, "mean_difference": -0.218, "mean_absolute_difference_as_percent_of_the_mean_size": 10.5, "mean_absolute_difference_in_changes_between_members_as_percent_of_their_mean_size": 8.7}, "r²SCAN-D4 against ωB97M-V": {"on_each_member's_sign": {"agree": 5, "disagree": 0}, "on_each_pair's_order": {"agree": 9, "disagree": 0, "too_close_to_tell": 1}, "mean_difference": -0.248, "mean_absolute_difference_as_percent_of_the_mean_size": 12.0, "mean_absolute_difference_in_changes_between_members_as_percent_of_their_mean_size": 9.4}, "B2GP-PLYP-D3(BJ) against ωB97M-V": {"on_each_member's_sign": {"agree": 5, "disagree": 0}, "on_each_pair's_order": {"agree": 9, "disagree": 0, "too_close_to_tell": 1}, "mean_difference": -0.084, "mean_absolute_difference_as_percent_of_the_mean_size": 4.1, "mean_absolute_difference_in_changes_between_members_as_percent_of_their_mean_size": 7.5}, "CCSD(T) against ωB97M-V": {"on_each_member's_sign": {"agree": 4, "disagree": 0}, "on_each_pair's_order": {"agree": 6, "disagree": 0}, "mean_difference": -0.0375, "mean_absolute_difference_as_percent_of_the_mean_size": 1.9, "mean_absolute_difference_in_changes_between_members_as_percent_of_their_mean_size": 10.8}}}, {"quantity": "the threshold at 0 K of dissociative ionisation, in eV", "methods_and_checks": ["A threshold is the least energy that an electron has to bring for the parts at rest, with no barrier or resonance calculated, and a negative one means that the step gives out energy. Single points in PySCF, in a triple-zeta basis with diffuse functions (quadruple zeta for CCSD(T)), on ωB97X-D3(BJ) structures, with a shared spin–orbit shift and, unless the value is vertical, zero-point energy. A member may never have been made. Each ion has the lowest form that any start reached. Other isomers weren't searched for, and may lie lower. The check that follows covers only the members that are marked as within it. On 16 measured thresholds of dissociative ionisation (of halomethanes, three hydrides and three carbonyls), ωB97M-V is off by a mean of 0.25 eV (2.1%), which passes the limit of 3% that was set beforehand, as do its trends."], "members": [{"member": "e⁻ + SiH3(OAc) → SiH3⁺ + OAc + 2 e⁻ (X = H)", "ωB97M-V": 12.93, "PBE0-D3(BJ)": 12.78, "r²SCAN-D4": 12.7, "B2GP-PLYP-D3(BJ)": 12.85, "CCSD(T)": 13.01}, {"member": "e⁻ + SiMe3(OAc) → SiMe3⁺ + OAc + 2 e⁻ (X = Me)", "ωB97M-V": 11.46, "PBE0-D3(BJ)": 11.2, "r²SCAN-D4": 11.09, "B2GP-PLYP-D3(BJ)": 11.4, "CCSD(T)": 11.61}, {"member": "e⁻ + SiF3(OAc) → SiF3⁺ + OAc + 2 e⁻ (X = F)", "ωB97M-V": 14.49, "PBE0-D3(BJ)": 14.3, "r²SCAN-D4": 14.15, "B2GP-PLYP-D3(BJ)": 14.44, "CCSD(T)": 14.57}, {"member": "e⁻ + SiCl3(OAc) → SiCl3⁺ + OAc + 2 e⁻ (X = Cl)", "ωB97M-V": 12.84, "PBE0-D3(BJ)": 12.6, "r²SCAN-D4": 12.45, "B2GP-PLYP-D3(BJ)": 12.77, "CCSD(T)": 12.93}, {"member": "e⁻ + Si(OMe)3(OAc) → Si(OMe)3⁺ + OAc + 2 e⁻ (X = OMe, methoxo)", "ωB97M-V": 11.5, "PBE0-D3(BJ)": 11.27, "r²SCAN-D4": 11.13, "B2GP-PLYP-D3(BJ)": 11.36}], "agreement": {"margin": 0.05, "all methods": {"on_each_member's_sign": {"agree": 5, "disagree": 0}, "on_each_pair's_order": {"agree": 9, "disagree": 0, "too_close_to_tell": 1}}, "PBE0-D3(BJ) against ωB97M-V": {"on_each_member's_sign": {"agree": 5, "disagree": 0}, "on_each_pair's_order": {"agree": 9, "disagree": 0, "too_close_to_tell": 1}, "mean_difference": -0.214, "mean_absolute_difference_as_percent_of_the_mean_size": 1.7, "mean_absolute_difference_in_changes_between_members_as_percent_of_their_mean_size": 3.6}, "r²SCAN-D4 against ωB97M-V": {"on_each_member's_sign": {"agree": 5, "disagree": 0}, "on_each_pair's_order": {"agree": 9, "disagree": 0, "too_close_to_tell": 1}, "mean_difference": -0.34, "mean_absolute_difference_as_percent_of_the_mean_size": 2.7, "mean_absolute_difference_in_changes_between_members_as_percent_of_their_mean_size": 4.7}, "B2GP-PLYP-D3(BJ) against ωB97M-V": {"on_each_member's_sign": {"agree": 5, "disagree": 0}, "on_each_pair's_order": {"agree": 9, "disagree": 0, "too_close_to_tell": 1}, "mean_difference": -0.08, "mean_absolute_difference_as_percent_of_the_mean_size": 0.6, "mean_absolute_difference_in_changes_between_members_as_percent_of_their_mean_size": 2.7}, "CCSD(T) against ωB97M-V": {"on_each_member's_sign": {"agree": 4, "disagree": 0}, "on_each_pair's_order": {"agree": 6, "disagree": 0}, "mean_difference": 0.1, "mean_absolute_difference_as_percent_of_the_mean_size": 0.8, "mean_absolute_difference_in_changes_between_members_as_percent_of_their_mean_size": 2.4}}}, {"quantity": "the threshold at 0 K of dissociative attachment, with the electron on what remains, in eV", "methods_and_checks": ["A threshold is the least energy that an electron has to bring for the parts at rest, with no barrier or resonance calculated, and a negative one means that the step gives out energy. Single points in PySCF, in a triple-zeta basis with diffuse functions (quadruple zeta for CCSD(T)), on ωB97X-D3(BJ) structures, with a shared spin–orbit shift and, unless the value is vertical, zero-point energy. A member may never have been made. Each ion has the lowest form that any start reached. Other isomers weren't searched for, and may lie lower. Thresholds of attachment aren't checked against measurements."], "members": [{"member": "e⁻ + SiH3(OAc) → SiH3⁻ + OAc (X = H)", "ωB97M-V": 3.51, "PBE0-D3(BJ)": 3.24, "r²SCAN-D4": 3.09, "B2GP-PLYP-D3(BJ)": 3.59, "CCSD(T)": 3.54}, {"member": "e⁻ + SiMe3(OAc) → SiMe3⁻ + OAc (X = Me)", "ωB97M-V": 4.49, "PBE0-D3(BJ)": 4.25, "r²SCAN-D4": 4.11, "B2GP-PLYP-D3(BJ)": 4.47, "CCSD(T)": 4.44}, {"member": "e⁻ + SiF3(OAc) → SiF3⁻ + OAc (X = F)", "ωB97M-V": 2.94, "PBE0-D3(BJ)": 2.78, "r²SCAN-D4": 2.75, "B2GP-PLYP-D3(BJ)": 3.02, "CCSD(T)": 3.11}, {"member": "e⁻ + SiCl3(OAc) → SiCl3⁻ + OAc (X = Cl)", "ωB97M-V": 2.06, "PBE0-D3(BJ)": 1.86, "r²SCAN-D4": 1.78, "B2GP-PLYP-D3(BJ)": 2.1, "CCSD(T)": 2.18}, {"member": "e⁻ + Si(OMe)3(OAc) → Si(OMe)3⁻ + OAc (X = OMe, methoxo)", "ωB97M-V": 4.02, "PBE0-D3(BJ)": 3.79, "r²SCAN-D4": 3.69, "B2GP-PLYP-D3(BJ)": 4.08}], "agreement": {"margin": 0.05, "all methods": {"on_each_member's_sign": {"agree": 5, "disagree": 0}, "on_each_pair's_order": {"agree": 10, "disagree": 0}}, "PBE0-D3(BJ) against ωB97M-V": {"on_each_member's_sign": {"agree": 5, "disagree": 0}, "on_each_pair's_order": {"agree": 10, "disagree": 0}, "mean_difference": -0.22, "mean_absolute_difference_as_percent_of_the_mean_size": 6.5, "mean_absolute_difference_in_changes_between_members_as_percent_of_their_mean_size": 4.4}, "r²SCAN-D4 against ωB97M-V": {"on_each_member's_sign": {"agree": 5, "disagree": 0}, "on_each_pair's_order": {"agree": 10, "disagree": 0}, "mean_difference": -0.32, "mean_absolute_difference_as_percent_of_the_mean_size": 9.4, "mean_absolute_difference_in_changes_between_members_as_percent_of_their_mean_size": 9.4}, "B2GP-PLYP-D3(BJ) against ωB97M-V": {"on_each_member's_sign": {"agree": 5, "disagree": 0}, "on_each_pair's_order": {"agree": 10, "disagree": 0}, "mean_difference": 0.048, "mean_absolute_difference_as_percent_of_the_mean_size": 1.6, "mean_absolute_difference_in_changes_between_members_as_percent_of_their_mean_size": 4.0}, "CCSD(T) against ωB97M-V": {"on_each_member's_sign": {"agree": 4, "disagree": 0}, "on_each_pair's_order": {"agree": 6, "disagree": 0}, "mean_difference": 0.0675, "mean_absolute_difference_as_percent_of_the_mean_size": 2.8, "mean_absolute_difference_in_changes_between_members_as_percent_of_their_mean_size": 9.5}}}]}